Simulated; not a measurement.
{"formula": "InGa3Se4", "space_group": "P6_3mc", "property": "band gap under pressure", "method": {"name": "r²SCAN+rVV10, from cells of slightly less and more volume with the shape and atoms relaxed, at 0 K", "program": "dft", "known_error": "In our tests of r²SCAN on nine mostly stiff crystals without moments, the gap's dE/d ln V was on average 1.0 eV from the measured one and its dE/dP 7 meV per GPa, though a soft crystal's error per GPa can be many times that."}, "notes": ["Its molecules, chains or layers are only weakly bound to one another, so the modulus, and any slope per GPa, is rough.", "The remaining notes are on the crystal's structure and ground state.", "The gap in r²SCAN+rVV10 is typically 20 to 30% too narrow, by our tests."], "values": {"gap_slope_with_pressure_meV_per_GPa": -40.7, "gap_slope_with_log_volume_eV": 1.07, "least_direct_gap_slope_with_log_volume_eV": 1.07, "hydrostatic_bulk_modulus_GPa": 26.4}, "structure": {"cell": {"a": 3.814, "c": 32.636}, "sites": [["In", "2a", 0, 0, 0], ["Ga", "2a", 0, 0, 0.08], ["Ga", "2b", "1/3", "2/3", 0.249], ["Ga", "2b", "1/3", "2/3", 0.3236], ["Se", "2a", 0, 0, 0.2143], ["Se", "2a", 0, 0, 0.3581], ["Se", "2b", "1/3", "2/3", 0.4577], ["Se", "2b", "1/3", "2/3", 0.6148]], "relaxed_in": "r²SCAN+rVV10", "starting_structure": "a calculated one, made by putting other elements into a structure from the Materials Project or the Crystallography Open Database and relaxing it with the learned potential PET-OMat"}, "ground_state": {"method": "r²SCAN+rVV10", "program": "dft", "energy_above_hull_meV_per_atom": 19, "band_gap_eV": 1.15, "magnetic_order": "none"}, "notes_on_the_results": {"notes": ["With 2% less and more volume (steps of 0.02 in ln V), and the shape and atoms relaxed, the pressure changes by +0.59 and −0.46 GPa, which is a bulk modulus of 26.4 GPa. Each 1% of volume changes a by 0.16% and c by 0.68%.", "The r²SCAN+rVV10 gap changes by −21 meV when squeezed and by +22 meV when stretched, so dE/d ln V is 1.07 eV and dE/dP is −40.7 meV per GPa.", "The gap stays direct, so the least direct gap has nearly the same slope."]}, "run_times": {"this_property": ["r²SCAN+rVV10 relaxation in a fixed cell, 7 runs (16 atoms, 200 k-points): from 27 s (3 steps) to 41 s (4 steps) on 16 vCPUs (AMD EPYC), summing to 4.0 min.", "r²SCAN+rVV10 single point with band energies (16 atoms, 36 k-points, bands at 19 k-points): 18 s on 4 vCPUs (AMD EPYC).", "r²SCAN+rVV10 single point with band energies, 2 runs (16 atoms, 36 k-points, bands at 19 k-points): 7 to 10 s each on 16 vCPUs.", "Together these used 69 vCPU-minutes."]}}